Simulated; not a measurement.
{"formula": "Ti2AlSn3", "space_group": "Amm2", "property": "plasma frequency and Fermi velocity", "method": {"name": "r²SCAN", "program": "The DFT code and BoltzTraP2 26.3.1", "known_error": "In our tests on 28 metals, its plasma frequencies missed the measured ones by 13% in the median and were mostly too high, most of all in the magnets Fe and FeSn, at 1.7 and 2.6 times the measured."}, "notes": ["BoltzTraP2 interpolated the bands from 302 irreducible k-points. The sums over the Fermi surface are at 300 K, without spin–orbit coupling. The plasma frequency is Drude's, unscreened. All electrons are taken to have one mean free path λ, which isn't calculated. Correlations that make electrons heavier are left out.", "The remaining notes are on the crystal's structure and ground state.", "r²SCAN puts grey tin, the reference for Sn, about 0.1 eV per atom too far below white tin, the metal (against the real difference in Mehl et al., arXiv:2010.07168). So a metal's formation energy can be about 0.1 eV too high for each Sn atom, as our fit to measured intermetallics also finds, with a wide scatter. That changes its energy above the hull only where elemental Sn is a competing phase."], "values": {"plasma_frequency_eV": 2.84, "rms_fermi_velocity_1e5_m_per_s": 3.95, "resistivity_times_mean_free_path_1e-16_ohm_m2": 26.5, "lowest_plasma_frequency_eV": 2.21, "highest_plasma_frequency_eV": 3.7, "resistivity_times_mean_free_path_along_best_axis_1e-16_ohm_m2": 17.0, "resistivity_times_mean_free_path_along_worst_axis_1e-16_ohm_m2": 39.4}, "structure": {"cell": {"a": 4.027, "b": 3.916, "c": 14.99}, "sites": [["Ti", "2a", 0, 0, 0], ["Ti", "2b", 0.5, 0, 0.2052], ["Al", "2a", 0, 0, 0.3512], ["Sn", "2a", 0, 0, 0.6743], ["Sn", "2b", 0.5, 0, 0.5321], ["Sn", "2b", 0.5, 0, 0.854]], "relaxed_in": "r²SCAN", "starting_structure": "a guess, made by putting other elements into another crystal's structure, and relaxing or resizing it with learned potentials"}, "ground_state": {"method": "r²SCAN", "program": "dft", "energy_above_hull_meV_per_atom": 79, "magnetic_order": "none"}, "notes_on_the_results": {"notes": ["The plasma frequency is 3.70 eV along b, 2.39 along a and 2.21 along c, with a root mean square of 2.84. On their own k-mesh, these sums have 0.39 states per eV and atom at the Fermi level.", "The resistivity times λ is 17.0 × 10⁻¹⁶ Ω m² along b, 34.6 along a and 39.4 along c, with a harmonic mean of 26.5."]}, "run_times": {"this_property": ["r²SCAN single point with band energies (6 atoms, 384 k-points, bands at 116 k-points): 20 s on 4 vCPUs (AMD EPYC).", "r²SCAN single point with band energies, 2 runs (6 atoms, 384 k-points): 8 s (bands at 302 k-points) and 11 s (bands at 320 k-points) on 16 vCPUs (AMD EPYC).", "BoltzTraP2, band interpolation and Boltzmann transport, 2 runs (6 atoms, 4 bands): 3 s (116 irreducible k-points) and 4 s (302 irreducible k-points) on 4 vCPUs (Intel Xeon).", "Together these used 6.9 vCPU-minutes."]}}